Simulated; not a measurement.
{"formula": "Mn2In2O7", "space_group": "Fd-3m", "property": "shifts of the vibrations at Γ with pressure", "method": {"name": "harmonic modes at Γ, from force constants by displacements in r²SCAN+U, in cells with 2% less and more volume, with the shape and atoms relaxed, in the same magnetic order", "program": "The DFT code, with our own scripts for the modes and their slopes", "known_error": "We haven't tested a magnet's slopes against measurement, but in 14 insulators without moments, half of 62 measured slopes, all under 10 cm⁻¹ per GPa, were met within 0.4."}, "notes": ["A Grüneisen parameter is −d ln ν/d ln V, and a slope is that times the frequency over the bulk modulus, both at zero pressure and 0 K.", "In our tests, two codes' Grüneisen parameters differed by up to 0.15 for lines above 170 cm⁻¹, and mostly by up to 0.4 for those from 90 to 150, and none under 90 was compared. For a line near 90 cm⁻¹ that pressure softens fast, they were −5.9 and −4.4.", "Polar modes are taken at their transverse frequencies.", "The remaining notes are on the crystal's structure and ground state.", "In our tests on oxides, the gap in r²SCAN with a U missed measured ones by 0.5 eV on average, and was about as often too wide as too narrow.", "r²SCAN+U can choose the wrong magnetic order, or give one to a crystal that really has none."], "structure": {"origin_choice": 2, "cell": {"a": 9.734}, "sites": [["Mn", "16c", 0, 0, 0], ["In", "16d", 0.5, 0.5, 0.5], ["O", "8b", 0.375, 0.375, 0.375], ["O", "48f", 0.3309, 0.125, 0.125]], "relaxed_in": "r²SCAN+U (U = 1.7 eV on Mn)", "starting_structure": "a calculated one from the Materials Project"}, "values": {"highest_mode_slope_cm-1_per_GPa": 5.6, "highest_mode_gruneisen_parameter": 1.63, "least_gruneisen_parameter_of_modes_from_50_cm-1": 0.36, "modes": [{"frequency_cm-1": 68, "symmetry": "T2u", "allowed_in": "neither Raman nor infrared", "gruneisen_parameter": 6.6, "slope_cm-1_per_GPa": 2.0, "kinetic_energy_and_motion": "In 100%"}, {"frequency_cm-1": 108, "symmetry": "Eu", "allowed_in": "neither Raman nor infrared", "gruneisen_parameter": 2.0, "slope_cm-1_per_GPa": 1.0, "kinetic_energy_and_motion": "In 92%"}, {"frequency_cm-1": 133, "symmetry": "T1u", "allowed_in": "infrared", "gruneisen_parameter": 3.7, "slope_cm-1_per_GPa": 2.2, "kinetic_energy_and_motion": "In 57%, Mn 27%, O 17%"}, {"frequency_cm-1": 160, "symmetry": "T1u", "allowed_in": "infrared", "gruneisen_parameter": 0.5, "slope_cm-1_per_GPa": 0.3, "kinetic_energy_and_motion": "In 77%"}, {"frequency_cm-1": 230, "symmetry": "T1g", "allowed_in": "neither Raman nor infrared", "gruneisen_parameter": 1.35, "slope_cm-1_per_GPa": 1.4, "kinetic_energy_and_motion": "O 100%"}, {"frequency_cm-1": 252, "symmetry": "T2u", "allowed_in": "neither Raman nor infrared", "gruneisen_parameter": 1.19, "slope_cm-1_per_GPa": 1.4, "kinetic_energy_and_motion": "Mn 79%, O 21%"}, {"frequency_cm-1": 273, "symmetry": "Eu", "allowed_in": "neither Raman nor infrared", "gruneisen_parameter": 1.3, "slope_cm-1_per_GPa": 1.6, "kinetic_energy_and_motion": "O 55%, Mn 38%"}, {"frequency_cm-1": 279, "symmetry": "T1u", "allowed_in": "infrared", "gruneisen_parameter": 1.57, "slope_cm-1_per_GPa": 2.0, "kinetic_energy_and_motion": "O 70%, Mn 29%"}, {"frequency_cm-1": 286, "symmetry": "A2u", "allowed_in": "neither Raman nor infrared", "gruneisen_parameter": 1.97, "slope_cm-1_per_GPa": 2.6, "kinetic_energy_and_motion": "In 84%"}, {"frequency_cm-1": 298, "symmetry": "T2g", "allowed_in": "Raman", "gruneisen_parameter": 1.67, "slope_cm-1_per_GPa": 2.3, "kinetic_energy_and_motion": "O 100%"}, {"frequency_cm-1": 351, "symmetry": "Eg", "allowed_in": "Raman", "gruneisen_parameter": 1.67, "slope_cm-1_per_GPa": 2.7, "kinetic_energy_and_motion": "O 100%"}, {"frequency_cm-1": 352, "symmetry": "T1u", "allowed_in": "infrared", "gruneisen_parameter": 0.56, "slope_cm-1_per_GPa": 0.9, "kinetic_energy_and_motion": "O 55%, Mn 43%"}, {"frequency_cm-1": 363, "symmetry": "T2u", "allowed_in": "neither Raman nor infrared", "gruneisen_parameter": 1.28, "slope_cm-1_per_GPa": 2.1, "kinetic_energy_and_motion": "O 83%, Mn 17%"}, {"frequency_cm-1": 375, "symmetry": "A2u", "allowed_in": "neither Raman nor infrared", "gruneisen_parameter": 1.99, "slope_cm-1_per_GPa": 3.4, "kinetic_energy_and_motion": "Mn 59%, O 26%, In 15%; stretches Mn–O"}, {"frequency_cm-1": 427, "symmetry": "T2g", "allowed_in": "Raman", "gruneisen_parameter": 1.43, "slope_cm-1_per_GPa": 2.8, "kinetic_energy_and_motion": "O 100%"}, {"frequency_cm-1": 468, "symmetry": "T1u", "allowed_in": "infrared", "gruneisen_parameter": 1.67, "slope_cm-1_per_GPa": 3.6, "kinetic_energy_and_motion": "O 50%, Mn 44%; stretches Mn–O"}, {"frequency_cm-1": 486, "symmetry": "A2u", "allowed_in": "neither Raman nor infrared", "gruneisen_parameter": 0.36, "slope_cm-1_per_GPa": 0.8, "kinetic_energy_and_motion": "O 65%, Mn 34%"}, {"frequency_cm-1": 507, "symmetry": "A1g", "allowed_in": "Raman", "gruneisen_parameter": 1.27, "slope_cm-1_per_GPa": 2.9, "kinetic_energy_and_motion": "O 100%"}, {"frequency_cm-1": 541, "symmetry": "Eu", "allowed_in": "neither Raman nor infrared", "gruneisen_parameter": 1.41, "slope_cm-1_per_GPa": 3.5, "kinetic_energy_and_motion": "Mn 56%, O 43%; stretches Mn–O"}, {"frequency_cm-1": 543, "symmetry": "T1u", "allowed_in": "infrared", "gruneisen_parameter": 1.79, "slope_cm-1_per_GPa": 4.4, "kinetic_energy_and_motion": "O 86%; stretches Mn–O"}, {"frequency_cm-1": 550, "symmetry": "T2g", "allowed_in": "Raman", "gruneisen_parameter": 1.38, "slope_cm-1_per_GPa": 3.5, "kinetic_energy_and_motion": "O 100%"}, {"frequency_cm-1": 603, "symmetry": "T1u", "allowed_in": "infrared", "gruneisen_parameter": 1.6, "slope_cm-1_per_GPa": 4.4, "kinetic_energy_and_motion": "O 86%; stretches Mn–O"}, {"frequency_cm-1": 619, "symmetry": "T1g", "allowed_in": "neither Raman nor infrared", "gruneisen_parameter": 1.77, "slope_cm-1_per_GPa": 5.0, "kinetic_energy_and_motion": "O 100%; stretches Mn–O"}, {"frequency_cm-1": 672, "symmetry": "T2u", "allowed_in": "neither Raman nor infrared", "gruneisen_parameter": 1.7, "slope_cm-1_per_GPa": 5.2, "kinetic_energy_and_motion": "O 96%; stretches Mn–O"}, {"frequency_cm-1": 751, "symmetry": "T2g", "allowed_in": "Raman", "gruneisen_parameter": 1.63, "slope_cm-1_per_GPa": 5.6, "kinetic_energy_and_motion": "O 100%; stretches Mn–O"}], "bulk_modulus_GPa": 219}, "measured": ["Measured: bulk modulus 240 GPa (powder, high-pressure X-ray diffraction)."], "ground_state": {"method": "r²SCAN+U", "program": "dft", "energy_above_hull_meV_per_atom": 0, "magnetic_order": "ferromagnetic"}, "notes_on_the_results": {"notes": ["A separate calculation of its harmonic spectrum, by frozen waves, found no imaginary mode at its own wavevectors.", "The remaining notes are on the crystal's structure and ground state.", "The gap depends on the magnetic order: on the k-points of the final runs in r²SCAN+U, an order with opposed spins at +12.9 meV per Mn has a gap about 0.4 eV wider than the given order's."]}, "run_times": {"this_property": ["r²SCAN+U relaxation in a fixed cell, 3 runs (22 atoms, 6×6×6 k-mesh, spin-polarised): from 11 s (1 step) to 15 s (3 steps) on 16 vCPUs (AMD EPYC), summing to 37 s.", "r²SCAN+U finite-difference Γ-point phonons with their ground state, 3 runs (22 atoms, 4×4×4 k-mesh, spin-polarised): 77 to 87 s each on 16 vCPUs (AMD EPYC), summing to 4.1 min.", "Together these used 76 vCPU-minutes."]}}